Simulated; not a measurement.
{"formula": "Ti2Ru3As2", "space_group": "R3m", "property": "Seebeck coefficient against doping and temperature", "of": {"carriers": "holes"}, "method": {"name": "Boltzmann equation at a constant relaxation time, on r²SCAN's bands with spin–orbit coupling", "program": "The DFT code and BoltzTraP2 26.3.1", "known_error": "In our tests on 18 doped crystals with gaps under 1 eV in r²SCAN, it missed 76 measured coefficients by 24 μV/K in the median, and nine in ten by under 100."}, "notes": ["BoltzTraP2 interpolated the bands from 278 k-points that symmetry leaves distinct, and misses further points near the edges by about 1 meV.", "The undoped values hang on the gap, and the coefficient above all on the assumption that electrons and holes have the same relaxation time. At 300 K they hold only for a perfect crystal, since a real one's defects can outnumber so few carriers. At 300 K the coefficient can be tens of μV/K off, since the sums count no state over 18 kT from the Fermi level.", "Each mass is that of one parabolic band with as many holes and the same conductivity or Seebeck coefficient. Those are of the holes alone, and count the undoped crystal's own among them.", "The values without an axis are for grains of all orientations side by side.", "While one sign of carrier conducts, the coefficient depends on how the relaxation time changes with energy, and not on its length. The second set of values has scattering in proportion to the density of states, which in doped crystals missed measurements by more, nearly always falling short, and sometimes had the wrong sign.", "Doping only moves the Fermi level in the static crystal's bands, which is crude at 10²¹ per cm³. Phonon drag and polarons are left out, and whether the crystal can be so doped or so heated isn't calculated."], "caution": "Some of these results are doubtful; see the notes after them.", "values": {"net_doping_per_cm3": [1e+18, 1e+19, 1e+20, 1e+21], "seebeck_coefficient_microvolt_per_K": {"300 K": [431, 247, 114, 41], "600 K": [373, 371, 201, 78], "900 K": [165, 273, 258, 111]}, "seebeck_coefficient_with_scattering_by_density_of_states_microvolt_per_K": {"300 K": [330, 151, 50, 13], "600 K": [411, 265, 110, 30], "900 K": [294, 283, 163, 47]}, "seebeck_coefficient_by_axis_microvolt_per_K": {"a": {"300 K": [426, 242, 111, 42], "600 K": [417, 368, 199, 80], "900 K": [228, 307, 258, 112]}, "c": {"300 K": [455, 269, 124, 38], "600 K": [238, 383, 211, 74], "900 K": [9, 175, 259, 107]}}, "conductivity_over_relaxation_time_1e18_per_ohm_m_s": {"300 K": [0.058, 0.56, 4.9, 41], "600 K": [0.076, 0.5, 4.7, 40], "900 K": [0.62, 0.81, 4.4, 37]}, "conductivity_over_relaxation_time_by_axis_1e18_per_ohm_m_s": {"a": {"300 K": [0.071, 0.68, 5.7, 47], "600 K": [0.086, 0.58, 5.4, 45], "900 K": [0.66, 0.91, 5.1, 43]}, "c": {"300 K": [0.031, 0.31, 3.2, 30], "600 K": [0.056, 0.32, 3.2, 28], "900 K": [0.54, 0.63, 3.1, 26]}}, "undoped_seebeck_coefficient_microvolt_per_K": {"300 K": 173, "600 K": 115, "900 K": 148}, "undoped_seebeck_coefficient_with_scattering_by_density_of_states_microvolt_per_K": {"300 K": 783, "600 K": 410, "900 K": 293}, "undoped_seebeck_coefficient_by_axis_microvolt_per_K": {"a": {"300 K": 376, "600 K": 220, "900 K": 214}, "c": {"300 K": -333, "600 K": -130, "900 K": -14}}, "undoped_conductivity_over_relaxation_time_1e18_per_ohm_m_s": {"300 K": 8.9e-05, "600 K": 0.052, "900 K": 0.61}, "undoped_conductivity_over_relaxation_time_by_axis_1e18_per_ohm_m_s": {"a": {"300 K": 9.6e-05, "600 K": 0.055, "900 K": 0.65}, "c": {"300 K": 7.7e-05, "600 K": 0.047, "900 K": 0.53}}, "undoped_carriers_of_each_sign_per_cm3": {"300 K": 940000000000000.0, "600 K": 6.8e+17, "900 K": 9.6e+18}, "fermi_level_below_the_valence_band_top_eV": {"300 K": [-0.06, 0.01, 0.11, 0.33], "600 K": [-0.17, -0.07, 0.07, 0.32], "900 K": [-0.17, -0.14, 0.02, 0.3]}, "conductivity_mass_in_electron_masses": {"300 K": [0.49, 0.5, 0.57, 0.68], "600 K": [0.57, 0.57, 0.6, 0.71], "900 K": [0.63, 0.63, 0.65, 0.76]}, "seebeck_mass_in_electron_masses": {"300 K": [0.61, 0.66, 0.91, 1.4], "600 K": [0.9, 0.92, 1.0, 1.4], "900 K": [1.1, 1.1, 1.2, 1.4]}, "highest_power_factor_over_relaxation_time_1e10_W_per_m_K2_s": {"300 K": 8.0, "600 K": 26, "900 K": 47}, "doping_at_that_power_factor_per_cm3": {"300 K": 4e+20, "600 K": 5e+20, "900 K": 7e+20}, "seebeck_coefficient_at_that_power_factor_microvolt_per_K": {"300 K": 66, "600 K": 106, "900 K": 130}, "with_a_coefficient_of_at_least_100_microvolt_per_K": {"highest_power_factor_over_relaxation_time_1e10_W_per_m_K2_s": {"300 K": 6.8}, "doping_at_that_power_factor_per_cm3": {"300 K": 1e+20}, "seebeck_coefficient_at_that_power_factor_microvolt_per_K": {"300 K": 100}}, "gap_of_these_bands_eV": 0.53}, "structure": {"cell": {"a": 4.211, "c": 20.565}, "sites": [["Ti", "3a", 0, 0, 0], ["Ti", "3a", 0, 0, 0.4889], ["Ru", "3a", 0, 0, 0.1227], ["Ru", "3a", 0, 0, 0.6173], ["Ru", "3a", 0, 0, 0.8719], ["As", "3a", 0, 0, 0.2523], ["As", "3a", 0, 0, 0.7403]], "relaxed_in": "r²SCAN", "starting_structure": "a calculated one from the Open Quantum Materials Database"}, "ground_state": {"method": "r²SCAN", "program": "dft", "energy_above_hull_meV_per_atom": 29, "magnetic_order": "none"}, "notes_on_the_results": {"notes": ["The undoped crystal's own electrons and holes change the coefficient by 10 μV/K or more up to 10¹⁸ per cm³ at 600 K and up to 10¹⁹ at 900 K, and the second set's often at heavier doping and lower temperature too. Those values hang on the gap, and on giving electrons and holes the same relaxation time. r²SCAN usually makes a gap too narrow. HSE06 gives these bands a gap of 0.86 eV.", "The bands have a gap of 0.53 eV, against a gap of 0.58 eV without spin–orbit coupling.", "Within 0.3 eV of their top, the valence bands have maxima at Γ (one valley), at Γ (one valley, 0.05 eV lower) and at Γ (one valley, 0.16 eV lower).", "The highest power factor is sought among the dopings of 10¹⁷ to 10²¹ per cm³ that give the coefficient the carriers' own sign, and leave the Fermi level within 0.5 eV of the gap. At 300 K its coefficient is under 100 μV/K in size, so the carriers' own conduction of heat would leave a poor thermoelectric.", "The remaining notes are on the crystal's structure and ground state.", "At its size, the gap in r²SCAN is typically 20 to 40% too narrow, by our tests, and can be under half the real one."]}, "run_times": {"this_property": ["r²SCAN+SOC single point with band energies, 3 runs (7 atoms, 196 k-points): from 13 s (bands at 48 k-points) to 39 s (bands at 144 k-points) on 16 vCPUs, summing to 66 s.", "BoltzTraP2, band interpolation and Boltzmann transport (7 atoms, 20 bands, 278 irreducible k-points): 12 s on 4 vCPUs (Intel Xeon).", "BoltzTraP2, band interpolation and search for valleys (7 atoms, 20 bands, 278 irreducible k-points): 5 s on 4 vCPUs (Intel Xeon).", "Together these used 19 vCPU-minutes."]}}